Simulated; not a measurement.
{"material": "amorphous SiO₂/largely crystalline HfO₂ with an oxide layer of 75% Gd and 25% Sr", "family": "dipole layers between amorphous silica and largely crystalline hafnia", "design": {"dopant": "Sr", "codopant": "Gd", "share": 75}, "added_cations_1e14_per_cm2": {"Gd": 5.44, "Sr": 1.81}, "method": "Learned potentials made this structure. NEP89 quenched the two films, and PET-MAD relaxed them, and then, with every mass set to 25 u, melted the middle of the stack at 5000 K, held it at 3200 K for 4.5 ps, cooled it to 1400 K in 9 ps and then to 100 K, and relaxed it. r²SCAN in VASP at 420 eV (PAW, Γ point, dipole correction) then relaxed it for up to 12 steps, towards 0.12 eV/Å. Atoms tagged 0 stayed where the potentials put them, and those tagged 2 moved as one body. A threshold shift is the vacuum step of a blank, which is the same stack with a layer of HfO₂, less this stack's. The learned potential is poor for open 4f shells, so it melted Y in place of Gd, and only the DFT relaxation tells the two apart. There Gd is trivalent, with its 4f electrons held in the core, so their levels are left out of the gap. Our DFT code has no PAW file of Eu, Gd or Yb with 4f in the core, so VASP calculated these cells. The undoped ones are our DFT code's.", "check_against_measurements": "This method missed its check: for six elements, differences between mean shifts were 0.32 V off, where 0.25 was allowed and predicting no change gives 0.44. That supports a large change's direction, and not its size. The other quantities are unchecked. Measured with Gd alone, in other stacks: about −0.35 V from a cap of unknown dose, though +0.11 V without the gate's silicon overlayer (Caraveo-Frescas et al., Applied Physics Letters, 2012). Measured with Sr alone, in other stacks: the most negative of five caps of unknown dose (Kirsch et al., Applied Physics Letters, 2008), whose shifts were 0.25 to 0.6 V in size (Sivasubramani et al., VLSI Symposium 2007).", "limits": "There is no silicon channel, gate metal or fixed charge, and the layer was put at the interface by hand. The potentials have no explicit long-range electrostatics. PET-MAD's energies favour large dipoles more than r²SCAN's do, so it probably exaggerates differences between layers. The slab's free faces can set its gap. The melt's height is fixed by an assumed volume for each oxide, which the added thickness mostly repeats.", "note": "This is one small glass. Its step scatters from glass to glass by 0.6 to 1.2 V, depending on the layer, so only the mean of many is a prediction. A state's shares are of its weight inside VASP's PAW spheres, and another division would give other shares.", "zero_of_the_shifts": "The blank only adds HfO₂ to HfO₂, which should shift nothing, yet its vacuum step lies 0.26 ± 0.05 V from that of the stack with no layer, for an unknown cause. So the zero of these shifts is unsure by about that much, and those from the blank were mostly more negative than the measured ones.", "threshold_shift_of_all_cells_V": {"mean": -0.618, "standard_error": 0.074, "cells": 128, "mean_from_the_stack_with_no_layer": -0.353}, "r2SCAN": {"vacuum_step_hafnia_less_silica_eV": -2.825, "slab_gap_eV": 2.966, "highest_filled_state_shares": {"Si": 0.01, "O": 0.97, "Hf": 0.0, "Sr": 0.02, "Gd": 0.0}, "lowest_empty_state_shares": {"Si": 0.0, "O": 0.15, "Hf": 0.85, "Sr": 0.0, "Gd": 0.0}, "threshold_shift_V": 1.299, "largest_force_left_eV_per_angstrom": 0.077, "dopants": {"Gd": {"effective_coordination_number": 5.57, "oxygen_bond_angstrom": 2.297, "share_of_its_oxygens_on_Si": 0.44, "share_of_its_oxygens_on_Hf": 0.52}, "Sr": {"effective_coordination_number": 5.74, "oxygen_bond_angstrom": 2.534, "share_of_its_oxygens_on_Si": 0.85, "share_of_its_oxygens_on_Hf": 0.46}}, "Si_O_Si_bridges": 40, "oxygens_on_one_Si": 16, "O_O_bonds": 0}, "structure_from_the_learned_potentials": {"cell_angstrom": [10.5, 10.5, 29.0], "elements": "Si Si O O Si O Si O Si Si O O O O O O Si O O Si O O Si O O O O O Si O O O O Si O O Si Si O O Si O Si Si O O Si Si O O O O O O Si O O O O O O O Si O O Si O Si Si O O Si O O O Hf Hf O Hf Hf O Hf Hf O O O O O O Hf O O O O O O O O O Hf Hf O O O Hf Hf O O O Hf O O O O Hf O Hf O O Hf Hf O Hf Hf Hf Hf O O O O O Hf O Hf O O O O O Hf O O O Hf O Sr Gd Gd O O Gd O Gd O O Gd O O O Gd Sr O O", "tags": "1010111100011110001000011011000000011001111000111010100111000110000100011122122211121221221112212221211211121222212111221211212111222211212111221111111111111111111", "positions_angstrom": [[0.104, 5.16, 10.653], [3.743, 7.962, 6.184], [9.561, 8.863, 10.73], [6.683, 7.696, 8.079], [8.16, 0.917, 15.894], [1.348, 7.996, 9.428], [6.56, 7.661, 14.145], [2.718, 5.66, 9.256], [7.82, 4.75, 7.237], [2.595, 2.684, 7.513], [5.491, 1.182, 6.35], [4.686, 10.37, 12.837], [7.704, 3.436, 14.166], [6.566, 8.587, 12.774], [5.755, 9.764, 10.508], [7.615, 5.301, 8.755], [2.109, 6.927, 8.493], [10.08, 1.79, 8.349], [6.305, 6.624, 10.551], [6.416, 6.373, 8.963], [4.412, 10.348, 8.312], [3.906, 3.559, 7.832], [4.159, 0.345, 6.776], [9.368, 4.408, 11.467], [8.121, 7.642, 14.617], [9.396, 4.462, 7.073], [4.348, 1.356, 10.68], [4.168, 7.912, 11.9], [6.806, 7.455, 6.467], [1.114, 6.364, 7.361], [6.284, 1.548, 8.846], [2.072, 2.208, 8.949], [2.573, 7.153, 5.332], [4.028, 4.717, 8.953], [5.128, 5.672, 8.3], [0.453, 4.141, 9.448], [10.214, 8.042, 9.572], [6.64, 1.864, 7.281], [7.368, 5.939, 6.211], [3.328, 2.018, 13.199], [3.399, 3.084, 14.468], [7.747, 9.998, 16.582], [9.858, 2.979, 12.14], [9.496, 8.738, 6.539], [3.752, 9.564, 5.884], [1.523, 3.654, 6.84], [4.536, 1.409, 12.283], [0.558, 2.517, 9.457], [4.46, 4.287, 10.433], [0.493, 5.216, 5.144], [8.602, 1.962, 12.266], [6.892, 3.44, 7.004], [1.18, 5.547, 11.81], [9.544, 8.254, 8.1], [1.056, 6.641, 5.769], [9.901, 6.448, 9.987], [9.614, 1.566, 15.986], [0.308, 2.192, 11.042], [3.296, 7.754, 7.748], [2.926, 1.389, 6.622], [8.011, 1.134, 6.884], [3.66, 4.547, 13.732], [7.421, 2.077, 13.34], [10.473, 7.84, 5.586], [5.292, 7.533, 5.851], [9.605, 1.288, 6.855], [10.063, 10.273, 6.474], [5.223, 0.506, 9.568], [0.107, 3.94, 6.136], [7.954, 8.522, 5.997], [10.096, 2.412, 5.747], [5.232, 9.09, 11.917], [8.481, 5.828, 19.87], [0.214, 4.079, 17.778], [1.82, 3.982, 22.039], [8.539, 0.481, 23.421], [6.821, 2.212, 18.457], [4.538, 7.486, 21.846], [3.292, 0.483, 23.431], [5.953, 2.232, 22.32], [5.726, 9.258, 20.233], [7.154, 9.381, 18.463], [9.388, 7.407, 16.181], [9.79, 3.985, 21.835], [0.217, 2.272, 20.082], [9.789, 0.484, 21.839], [4.588, 2.236, 23.797], [3.213, 2.011, 19.266], [4.538, 0.486, 21.843], [0.706, 5.733, 22.321], [7.932, 5.185, 16.362], [7.136, 2.089, 16.488], [8.146, 3.592, 18.834], [9.787, 7.484, 21.836], [1.819, 7.485, 22.041], [5.606, 0.41, 18.178], [9.837, 2.235, 23.795], [7.397, 9.234, 23.845], [7.396, 5.729, 23.85], [4.343, 7.713, 19.711], [5.953, 9.233, 22.323], [0.348, 7.165, 18.033], [2.744, 4.376, 18.402], [2.146, 2.233, 23.856], [9.662, 7.414, 19.722], [9.954, 0.325, 19.729], [2.949, 7.14, 18.248], [2.147, 9.234, 23.855], [8.547, 9.126, 19.899], [3.291, 7.483, 23.433], [7.068, 0.483, 22.029], [4.538, 3.99, 21.845], [1.818, 0.483, 22.043], [0.544, 9.104, 20.122], [0.706, 2.232, 22.324], [5.646, 2.22, 20.229], [1.597, 5.701, 17.382], [5.182, 5.769, 20.003], [9.838, 9.229, 23.795], [8.542, 7.479, 23.422], [9.811, 4.171, 19.718], [7.395, 2.23, 23.844], [4.35, 0.448, 19.76], [1.575, 9.036, 17.758], [0.705, 9.232, 22.324], [4.174, 7.447, 16.462], [7.069, 3.983, 22.03], [5.569, 7.951, 18.123], [6.141, 6.148, 13.677], [4.646, 2.662, 15.384], [7.065, 7.481, 22.037], [3.291, 3.983, 23.432], [9.837, 5.73, 23.792], [8.541, 3.98, 23.42], [0.542, 5.743, 20.223], [8.205, 0.793, 18.892], [4.588, 5.734, 23.807], [5.476, 8.324, 15.149], [2.145, 5.734, 23.852], [4.268, 3.869, 19.615], [0.832, 0.374, 18.178], [5.286, 5.866, 16.618], [4.59, 9.235, 23.801], [5.951, 5.73, 22.328], [8.261, 7.625, 17.877], [8.36, 7.167, 11.779], [6.053, 4.424, 15.26], [4.685, 5.818, 11.885], [2.074, 3.27, 15.44], [3.159, 9.394, 19.482], [1.66, 2.402, 17.726], [2.609, 6.349, 15.762], [9.414, 3.75, 15.647], [0.221, 8.827, 16.235], [5.544, 3.777, 18.146], [1.486, 5.182, 13.916], [7.494, 0.787, 14.362], [5.937, 2.166, 12.68], [3.161, 9.329, 16.616], [6.91, 5.691, 18.226], [5.098, 0.249, 15.563], [0.073, 5.787, 15.624], [0.023, 3.467, 13.558]]}, "structure_after_r2SCAN": {"cell_angstrom": [10.5, 10.5, 29.0], "elements": "Si Si O O Si O Si O Si Si O O O O O O Si O O Si O O Si O O O O O Si O O O O Si O O Si Si O O Si O Si Si O O Si Si O O O O O O Si O O O O O O O Si O O Si O Si Si O O Si O O O Hf Hf O Hf Hf O Hf Hf O O O O O O Hf O O O O O O O O O Hf Hf O O O Hf Hf O O O Hf O O O O Hf O Hf O O Hf Hf O Hf Hf Hf Hf O O O O O Hf O Hf O O O O O Hf O O O Hf O Sr Gd Gd O O Gd O Gd O O Gd O O O Gd Sr O O", "tags": "1010111100011110001000011011000000011001111000111010100111000110000100011122122211121221221112212221211211121222212111221211212111222211212111221111111111111111111", "positions_angstrom": [[-0.039, 5.166, 10.575], [3.743, 7.962, 6.184], [9.596, 8.944, 10.708], [6.683, 7.696, 8.079], [7.93, 0.757, 15.73], [1.337, 7.971, 9.443], [6.299, 7.539, 14.042], [2.749, 5.69, 9.305], [7.82, 4.75, 7.237], [2.595, 2.684, 7.513], [5.491, 1.182, 6.35], [4.443, 10.333, 12.754], [7.471, 3.317, 14.037], [6.304, 8.535, 12.732], [5.743, 9.815, 10.515], [7.615, 5.301, 8.755], [2.109, 6.927, 8.493], [10.08, 1.79, 8.349], [6.232, 6.634, 10.544], [6.416, 6.373, 8.963], [4.412, 10.348, 8.312], [3.906, 3.559, 7.832], [4.159, 0.345, 6.776], [9.213, 4.387, 11.331], [7.875, 7.519, 14.468], [9.396, 4.462, 7.073], [4.222, 1.338, 10.584], [3.945, 7.967, 11.661], [6.806, 7.455, 6.467], [1.114, 6.364, 7.361], [6.284, 1.548, 8.846], [2.072, 2.208, 8.949], [2.573, 7.153, 5.332], [4.028, 4.717, 8.953], [5.128, 5.672, 8.3], [0.426, 4.155, 9.407], [10.212, 8.071, 9.564], [6.64, 1.864, 7.281], [7.368, 5.939, 6.211], [3.023, 1.96, 13.022], [3.074, 2.93, 14.36], [7.483, 9.834, 16.405], [9.646, 2.941, 11.997], [9.496, 8.738, 6.539], [3.752, 9.564, 5.884], [1.523, 3.654, 6.84], [4.292, 1.368, 12.187], [0.55, 2.529, 9.43], [4.454, 4.207, 10.406], [0.493, 5.216, 5.144], [8.354, 1.949, 12.041], [6.892, 3.44, 7.004], [1.041, 5.54, 11.735], [9.544, 8.254, 8.1], [1.056, 6.641, 5.769], [9.802, 6.498, 9.971], [9.362, 1.441, 15.955], [0.198, 2.185, 10.988], [3.296, 7.754, 7.748], [2.926, 1.389, 6.622], [8.011, 1.134, 6.884], [3.439, 4.416, 13.721], [7.224, 1.976, 13.179], [10.473, 7.84, 5.586], [5.292, 7.533, 5.851], [9.605, 1.288, 6.855], [10.063, 10.273, 6.474], [5.206, 0.527, 9.544], [0.107, 3.94, 6.136], [7.954, 8.522, 5.997], [10.096, 2.412, 5.747], [5.042, 9.093, 11.812], [8.156, 5.653, 19.675], [-0.113, 3.964, 17.625], [1.43, 3.805, 21.807], [8.15, 0.304, 23.189], [6.48, 2.043, 18.232], [4.148, 7.31, 21.614], [2.903, 0.306, 23.199], [5.564, 2.056, 22.088], [5.376, 9.098, 20.024], [6.825, 9.227, 18.262], [9.096, 7.275, 16.042], [9.401, 3.808, 21.603], [-0.158, 2.096, 19.879], [9.4, 0.307, 21.607], [4.199, 2.06, 23.565], [2.888, 1.835, 19.025], [4.149, 0.31, 21.611], [0.317, 5.556, 22.089], [7.598, 5.098, 16.162], [6.825, 1.882, 16.282], [7.813, 3.418, 18.586], [9.398, 7.307, 21.604], [1.429, 7.308, 21.809], [5.281, 0.232, 17.958], [9.447, 2.059, 23.563], [7.007, 9.057, 23.613], [7.006, 5.552, 23.618], [4.002, 7.548, 19.508], [5.564, 9.056, 22.091], [0.023, 7.039, 17.864], [2.417, 4.226, 18.22], [1.756, 2.056, 23.624], [9.299, 7.259, 19.513], [9.596, 0.156, 19.517], [2.619, 6.984, 18.09], [1.758, 9.057, 23.623], [8.198, 8.974, 19.706], [2.902, 7.306, 23.2], [6.679, 0.306, 21.797], [4.149, 3.814, 21.613], [1.429, 0.306, 21.81], [0.173, 8.932, 19.94], [0.316, 2.056, 22.092], [5.303, 2.033, 20.007], [1.274, 5.563, 17.251], [4.815, 5.592, 19.813], [9.448, 9.052, 23.563], [8.153, 7.303, 23.19], [9.449, 4.005, 19.505], [7.006, 2.054, 23.612], [4.014, 0.28, 19.528], [1.254, 8.872, 17.567], [0.315, 9.056, 22.092], [3.862, 7.297, 16.309], [6.679, 3.806, 21.798], [5.24, 7.777, 17.944], [5.847, 6.052, 13.564], [4.271, 2.437, 15.301], [6.676, 7.304, 21.805], [2.902, 3.806, 23.2], [9.448, 5.554, 23.56], [8.152, 3.804, 23.188], [0.186, 5.572, 20.008], [7.84, 0.63, 18.715], [4.199, 5.557, 23.575], [5.214, 8.166, 15.067], [1.756, 5.557, 23.62], [3.926, 3.684, 19.384], [0.496, 0.176, 18.016], [4.911, 5.69, 16.429], [4.201, 9.059, 23.569], [5.562, 5.554, 22.096], [7.942, 7.487, 17.715], [8.257, 7.37, 11.728], [5.687, 4.251, 15.03], [4.438, 5.851, 11.751], [1.73, 3.128, 15.296], [2.829, 9.229, 19.287], [1.284, 2.213, 17.482], [2.273, 6.244, 15.642], [9.119, 3.649, 15.514], [-0.08, 8.692, 16.054], [5.204, 3.593, 17.934], [1.238, 5.103, 13.821], [7.391, 0.653, 14.152], [5.683, 2.1, 12.665], [2.85, 9.174, 16.457], [6.558, 5.54, 18.025], [4.843, 0.085, 15.382], [-0.223, 5.681, 15.517], [-0.257, 3.386, 13.45]]}, "run_times": ["melt and quench of 2 cells with the learned potential PET-MAD, 64 runs (163 atoms): 2,127 to 6,183 s each on 4 vCPUs (AMD EPYC, Intel Xeon).", "r²SCAN relaxation in VASP, 128 runs (163 atoms): 764 to 6,133 s each on 16 vCPUs (AMD EPYC, Intel Xeon).", "HSE06 single point in VASP, 4 runs (163 atoms): 1,410 to 1,821 s each on 16 vCPUs (AMD EPYC, Intel Xeon)."]}